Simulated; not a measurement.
{"formula": "In8Sb", "space_group": "I4/mmm", "property": "Mössbauer parameters", "of": {"nucleus": "121Sb"}, "method": {"name": "r²SCAN", "program": "dft", "known_error": "In our tests its isomer shifts missed 16 measured ones by 0.5 mm/s on average, and its quadrupole couplings missed 83 measured ones of various elements, three of them Sb's, by 10% in the median."}, "notes": ["The parameters are for atoms at rest. Velocities are for the γ ray of 37.13 keV. The coupling is eQVzz, for the ground level's tabulated quadrupole moment Q of −543 mb (Stone, IAEA, INDC(NDS)-0833, 2021).", "The isomer shift is against InSb, from the density at the nucleus by a straight line that is fitted to the measured shifts of 16 sites. In our tests that line put InSb itself at +0.47 mm/s, and not at zero. How well it ranks similar crystals hasn't been tested.", "Spin–orbit coupling is left out, which can move the gradients at and beside In and Sb. In our tests it moved some heavy elements' by next to nothing, and Bi's in Bi₂Se₃ by over half."], "caution": "Some of these results are doubtful; see the notes after them.", "structure": {"cell": {"a": 9.422, "c": 5.456}, "sites": [["In", "8h", 0.3348, 0.3348, 0], ["In", "8i", 0.3328, 0, 0], ["Sb", "2a", 0, 0, 0]], "relaxed_in": "r²SCAN", "starting_structure": "a calculated one from the Alexandria database"}, "values": {"sites": {"Sb": {"isomer_shift_mm_per_s": -2.93, "quadrupole_coupling_mm_per_s": -2.48, "Vzz_1e21_V_per_m2": 5.66, "asymmetry": 0, "Vzz_axis": "along c"}}}, "ground_state": {"method": "r²SCAN", "program": "dft", "energy_above_hull_meV_per_atom": 80, "magnetic_order": "none"}, "notes_on_the_results": {"notes": ["At Sb, a coarser mesh of k-points changes the quadrupole coupling by 0.18 mm/s.", "By Löwdin's projections, Sb's valence shell holds 1.70 s and 3.12 p electrons, of which the p orbital along the axis of Vzz holds 1.02 electrons, and the two across it 1.05 each on average. These counts move charge from anions to cations, so they compare only between sites with like neighbours, and to about 0.03 electron. In our tests an imbalance of under 0.2 electron followed the gradient poorly. In a few test crystals an s electron was worth about −19 mm/s of shift, and a p electron +1."]}, "run_times": {"this_property": ["r²SCAN single point with electric field gradients (9 atoms, 2,048 k-points): 16 s on 16 vCPUs (Intel Xeon).", "r²SCAN single point with electric field gradients (9 atoms, 768 k-points): 28 s on 4 vCPUs (AMD EPYC).", "r²SCAN single point (9 atoms, 360 k-points): 20 s on 4 vCPUs (AMD EPYC).", "Together these used 7.5 vCPU-minutes."]}}